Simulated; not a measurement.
{"formula": "ZnO", "space_group": "P6_3mc", "property": "the elastic constants, and the bulk, shear and Young's moduli", "method": {"name": "small strains, starting from the crystal as relaxed in r²SCAN+D3", "program": "our DFT code", "run_in": "r²SCAN+D3", "as_run": ["Our DFT code strained the relaxed crystal, in r²SCAN+D3."], "in_general": "The cell is strained slightly along each independent direction, its atoms are relaxed, and the elastic constants are read from the stresses, in the ground state's own method and magnetic order. The moduli are Hill's means for a dense polycrystal at 0 K. They say how a perfect crystal gives at first, and nothing of when it yields or breaks. Our DFT code, VASP or ABINIT gives the forces and stresses, and our own scripts fit the constants to them. Outside our DFT code they also relax the atoms, and they correct VASP's stress for its cutoff."}, "notes": ["Our DFT code strained the relaxed crystal, in r²SCAN+D3."], "structure": {"cell": {"a": 3.225, "c": 5.191}, "sites": [["Zn", "2b", "1/3", "2/3", 0], ["O", "2b", "1/3", "2/3", 0.38]], "relaxed_in": "r²SCAN+D3", "starting_structure": "a measured one from the Crystallography Open Database"}, "values": {"bulk_modulus_in_GPa": 154, "shear_modulus_in_GPa": 41, "Young's_modulus_in_GPa": 113}, "notes_on_the_results": {"notes": ["Elastic constants in GPa (atoms relaxed under strains of about 1%, x along a and y in the plane of a and b): C₁₁ = 212, C₁₂ = 133, C₁₃ = 118, C₃₃ = 222, C₄₄ = 37.1.", "A polycrystal, by Hill's mean: bulk modulus 154 GPa, shear modulus 40.8 GPa, Young's modulus 113 GPa, Poisson's ratio 0.38."]}, "run_times": {"this_calculation": ["Our DFT code, r²SCAN+D3 relaxation in a fixed cell for the elastic constants, 4 runs (4 atoms, 486 k-points, 4 steps): 29 to 71 s each on 4 vCPUs (Intel Xeon), summing to 3.3 min."]}}